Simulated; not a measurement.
{"material": "amorphous Ge₃₀Se₅₂S₁₈", "family": "selector and phase-change alloys", "design": {"base": "Se", "second": "Ge", "second_percent": 30, "third": "S", "third_percent": 18, "fourth": null, "fourth_percent": 0}, "nominal_atomic_percent": {"Ge": 30.0, "S": 18.0, "Se": 52.0}, "method": "One cell of this glass, which learned potentials quenched from the melt and DFT then relaxed. One cell's values scatter about the glass's. The melts were cooled under a load, which was chosen to bring six trial glasses near their measured densities. So fast a quench leaves more disorder than a real glass has, and the composition may really crystallise or unmix. VASP then calculated the cells in r²SCAN+rVV10 at one k-point, without spin. A cell counts as relaxed if no force is over 0.15 eV/Å. A learned potential proposes how the ions follow a strain or a field, and directions in which it slides are pinned. That can leave one cell's modulus a fifth too high. The moduli are Voigt's averages, an upper bound. Neighbours are counted within 0.4 Å of the sum of their covalent radii but not across four-membered rings, and their means are over the atoms. The mean bond length averages each kind of bond's median. The formation energy is from the elements' crystals and molecules, whose runs had their own cutoff and k-meshes, with no correction. The electrons' responses are plain r²SCAN's. The spectrum is of independent electrons on a finer mesh, with the empty bands raised by HSE06's shift. Tauc's line is fitted where α is 100,000 to 400,000 per cm. The index is at 1550 nm, from that spectrum alone. The index leaves out the defects' absorption, below the Tauc gap or under 0.25 eV in r²SCAN. A nearly gapless cell's index can be a fifth from the others'.", "check_against_measurements": {"summary": "Against measurements on chalcogenide films and glasses, this method's mean error, and its root-mean-square error in a change, were: density 3% low and 4% (32 cases, and 1 with no value); Young's modulus 14% low and 20% (32 cases); index 7% high and 11% (18 cases); dielectric constant κ 4% high and 24% (8 cases, and 2 with no value); Tauc gap 22% low and 29% (27 cases). Over amorphous materials of all sorts, they were 1% high and 2% for 50 bond lengths, and 1% high and 13% for 53 coordination numbers. Between like materials the Tauc gap did no better than predicting no change. There were too few cases to judge dielectric constant κ. No formation energy or thermal conductivity was compared.", "properties": {"density": {"bar": "met", "least_change_taken_as_resolved": "10%"}, "Young's modulus": {"bar": "missed, with an error in a change of 20%, against a bar of 13% and 44% for predicting no change", "least_change_taken_as_resolved": "22%"}, "refractive index": {"bar": "missed, with an error in a change of 11%, against a bar of 3.5% and 22% for predicting no change", "least_change_taken_as_resolved": "13%"}, "mean bond length": {"bar": "missed, with an error in a change of 2.7% among films, against a bar of 2% and 22% for predicting no change", "least_change_taken_as_resolved": "4%"}, "mean coordination number": {"bar": "missed, with an error in a change of 13% (15% among films), against a bar of 10% and 69% for predicting no change", "least_change_taken_as_resolved": "17%"}}, "failed": {"Tauc gap, between like materials": "an error in a change of 29%, against a bar of 9% and 24% for predicting no change"}}, "atoms_in_the_cell": {"Ge": 30, "S": 18, "Se": 52}, "density_g_per_cm3": 3.748, "youngs_modulus_gpa": 12.144, "mean_coordination": 2.58, "mean_bond_length_angstrom": 2.334, "formation_energy_ev_per_atom": -0.204, "bulk_modulus_gpa": 10.153, "shear_modulus_gpa": 4.668, "failures": [], "structure_from_the_learned_potential": {"cubic_cell_side_angstrom": 14.451, "positions_angstrom": {"Ge": [[4.883, 0.126, 10.45], [9.032, 6.953, 7.254], [13.479, 1.27, 1.13], [9.627, 13.996, 7.95], [12.873, 10.479, 10.575], [5.811, 2.64, 2.536], [6.805, 7.603, 1.785], [11.488, 5.558, 5.084], [10.04, 8.07, 10.753], [12.871, 4.341, 13.978], [2.97, 10.612, 12.506], [5.018, 8.244, 13.383], [8.644, 9.356, 4.341], [10.421, 14.194, 0.227], [12.591, 1.47, 7.485], [12.294, 8.858, 3.907], [2.704, 5.012, 6.603], [1.999, 11.68, 7.046], [12.63, 7.546, 12.671], [4.739, 12.783, 7.498], [10.509, 3.037, 12.623], [1.339, 2.809, 8.644], [3.975, 13.927, 13.199], [1.79, 13.384, 1.423], [7.63, 12.856, 5.303], [0.524, 10.338, 4.027], [9.579, 1.971, 9.47], [4.384, 5.156, 3.448], [7.754, 0.374, 2.349], [13.549, 12.819, 13.32]], "S": [[14.08, 3.421, 1.173], [14.003, 6.244, 13.83], [11.848, 6.759, 10.736], [7.909, 2.54, 1.732], [11.627, 13.97, 6.951], [4.212, 3.888, 1.602], [10.672, 10.098, 4.869], [2.905, 8.584, 13.792], [8.354, 1.391, 7.686], [8.826, 7.912, 2.661], [14.449, 4.579, 8.928], [3.131, 12.386, 2.969], [4.052, 10.822, 6.649], [9.995, 14.308, 10.121], [2.711, 13.664, 7.81], [9.691, 1.004, 12.994], [2.166, 2.865, 6.58], [10.661, 4.419, 14.381]], "Se": [[0.893, 11.662, 14.439], [13.782, 0.687, 13.323], [11.469, 12.124, 14.181], [11.456, 3.168, 8.665], [8.255, 7.235, 9.472], [9.398, 4.445, 4.776], [5.4, 0.324, 2.468], [13.621, 12.675, 10.949], [1.309, 6.206, 8.181], [11.265, 1.074, 1.967], [4.831, 2.03, 9.009], [2.779, 0.754, 0.343], [0.426, 12.288, 5.388], [3.138, 3.136, 10.176], [4.387, 7.697, 7.98], [2.753, 13.824, 11.159], [12.711, 3.388, 11.809], [5.548, 5.909, 13.31], [7.551, 8.49, 6.229], [5.207, 9.242, 11.189], [6.487, 9.444, 0.352], [8.773, 3.544, 11.051], [5.864, 0.728, 12.51], [8.51, 4.668, 6.925], [4.593, 11.814, 13.971], [4.935, 5.506, 7.35], [6.061, 12.771, 9.468], [11.861, 6.731, 3.021], [2.275, 5.721, 4.386], [9.05, 7.609, 12.835], [14.146, 9.283, 12.173], [7.266, 5.691, 0.463], [12.831, 2.094, 5.207], [8.349, 13.19, 0.777], [13.388, 9.976, 8.326], [5.677, 14.1, 5.805], [5.799, 3.71, 4.666], [10.499, 10.391, 10.478], [8.697, 11.947, 7.225], [7.074, 11.084, 3.806], [13.295, 10.317, 2.347], [0.018, 0.866, 8.841], [10.882, 8.395, 14.055], [9.038, 0.043, 4.333], [13.522, 4.302, 5.223], [14.182, 8.542, 5.349], [4.942, 7.445, 3.205], [3.646, 7.701, 10.214], [1.265, 9.985, 8.543], [11.377, 7.042, 6.965], [2.666, 10.257, 2.926], [0.199, 0.044, 2.777]]}}, "structure_relaxed_by_dft": {"cubic_cell_side_angstrom": 14.487, "positions_angstrom": {"Ge": [[4.877, 0.124, 10.456], [9.045, 6.977, 7.26], [13.52, 1.273, 1.124], [9.62, 14.029, 7.983], [12.914, 10.512, 10.607], [5.82, 2.634, 2.567], [6.841, 7.624, 1.801], [11.516, 5.573, 5.099], [10.073, 8.089, 10.778], [12.908, 4.354, 14.022], [3.027, 10.619, 12.453], [5.049, 8.269, 13.421], [8.667, 9.373, 4.344], [10.469, 14.232, 0.214], [12.585, 1.477, 7.515], [12.323, 8.87, 3.94], [2.723, 5.022, 6.653], [2.006, 11.727, 7.074], [12.66, 7.559, 12.703], [4.769, 12.818, 7.511], [10.535, 3.059, 12.663], [1.319, 2.803, 8.647], [3.978, 13.962, 13.225], [1.793, 13.414, 1.408], [7.664, 12.88, 5.308], [0.522, 10.371, 4.051], [9.581, 1.978, 9.51], [4.413, 5.176, 3.493], [7.788, 0.371, 2.356], [13.603, 12.843, 13.358]], "S": [[14.125, 3.43, 1.181], [14.052, 6.254, 13.86], [11.902, 6.792, 10.742], [7.929, 2.547, 1.759], [11.628, 14.002, 6.982], [4.23, 3.907, 1.641], [10.692, 10.113, 4.901], [2.915, 8.584, 13.753], [8.343, 1.388, 7.723], [8.884, 7.96, 2.638], [14.474, 4.592, 8.898], [3.137, 12.406, 2.954], [4.058, 10.844, 6.686], [10.001, 14.345, 10.163], [2.748, 13.724, 7.821], [9.69, 1.033, 13.042], [2.17, 2.873, 6.586], [10.693, 4.436, 14.429]], "Se": [[0.908, 11.684, 14.471], [13.773, 0.688, 13.346], [11.512, 12.155, 14.21], [11.463, 3.177, 8.705], [8.277, 7.303, 9.482], [9.409, 4.489, 4.797], [5.424, 0.309, 2.451], [13.694, 12.697, 10.986], [1.339, 6.223, 8.231], [11.3, 1.095, 1.953], [4.822, 2.027, 9.011], [2.79, 0.763, 0.337], [0.444, 12.339, 5.402], [3.115, 3.105, 10.188], [4.404, 7.71, 7.984], [2.749, 13.856, 11.183], [12.742, 3.408, 11.85], [5.563, 5.931, 13.377], [7.539, 8.47, 6.197], [5.214, 9.296, 11.217], [6.482, 9.471, 0.386], [8.787, 3.572, 11.088], [5.877, 0.717, 12.514], [8.555, 4.685, 6.961], [4.586, 11.849, 13.997], [4.957, 5.495, 7.397], [6.089, 12.812, 9.482], [11.936, 6.733, 3.034], [2.317, 5.787, 4.446], [9.079, 7.569, 12.844], [14.159, 9.329, 12.244], [7.288, 5.704, 0.483], [12.816, 2.112, 5.238], [8.399, 13.227, 0.779], [13.416, 9.991, 8.359], [5.705, 14.12, 5.798], [5.811, 3.703, 4.709], [10.531, 10.415, 10.546], [8.725, 11.967, 7.234], [7.082, 11.099, 3.827], [13.312, 10.35, 2.381], [14.484, 0.849, 8.83], [10.888, 8.391, 14.076], [9.08, 0.026, 4.337], [13.551, 4.307, 5.207], [14.215, 8.568, 5.387], [4.979, 7.464, 3.232], [3.644, 7.747, 10.213], [1.264, 10.007, 8.541], [11.397, 7.076, 6.965], [2.644, 10.282, 2.912], [0.184, 0.024, 2.768]]}}, "run_times": ["melt and quench on a learned NEP in LAMMPS, and an anneal on PET-MAD-S 1.6, 6 runs (100 atoms): 994 to 1,349 s each on 4 vCPUs (AMD EPYC).", "r²SCAN+rVV10 relaxation in VASP, 6 runs (100 atoms): 357 to 2,075 s each on 16 vCPUs (AMD EPYC).", "r²SCAN response to a field in VASP, 4 runs (100 atoms): 1,412 to 3,936 s each on 16 vCPUs (AMD EPYC, Intel Xeon).", "r²SCAN+rVV10 force constants in VASP, 4 runs (100 atoms): 561 to 956 s each on 16 vCPUs (AMD EPYC, Intel Xeon).", "r²SCAN+rVV10 elastic constants in VASP, 6 runs (100 atoms): 943 to 1,672 s each on 16 vCPUs (AMD EPYC).", "HSE06 levels in VASP, 4 runs (100 atoms): 237 to 318 s each on 16 vCPUs (AMD EPYC).", "r²SCAN optical spectrum in VASP, 4 runs (100 atoms): 472 to 856 s each on 16 vCPUs (AMD EPYC, Intel Xeon)."]}